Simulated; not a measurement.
{"formula": "V5P3", "space_group": "P6_3/mcm", "property": "a calculation that gave no result", "of": {"calculation": "the vibrations' shifts with pressure"}, "method": {"name": "the vibrations' shifts with pressure, for the crystal as relaxed in r²SCAN", "program": "dft"}, "caution": "The crystal's structure or ground state is in some doubt; see the notes after the results.", "structure": {"cell": {"a": 6.923, "c": 4.787}, "sites": [["V", "4d", "1/3", "2/3", 0], ["V", "6g", 0.2552, 0, 0.25], ["P", "6g", 0.6139, 0, 0.25]], "relaxed_in": "r²SCAN", "starting_structure": "a calculated one from the Materials Project"}, "ground_state": {"method": "r²SCAN", "program": "dft", "energy_above_hull_meV_per_atom": 63, "magnetic_order": "ferrimagnetic", "kind_of_order_is_decided_in_this_method": false}, "notes_on_the_results": {"notes": ["The force constants of the relaxed, squeezed and stretched cells couldn't all be had. The electrons, or their response, did not reach self-consistency.", "The remaining notes are on the crystal's structure and ground state.", "The magnetic order is undecided, since the lowest states are too close to rank with confidence. DFT often gives a metal weak moments that the real one lacks, so this one's may not be real."]}, "run_times": {"this_calculation": ["r²SCAN relaxation in a fixed cell, 10 runs (16 atoms, 420 k-points, spin-polarised): from 34 s (2 steps) to 71 s (3 steps) on 16 vCPUs (AMD EPYC), summing to 9.3 min.", "r²SCAN finite-difference Γ-point phonons with their ground state, with its SCF unconverged, 2 runs (16 atoms, 420 k-points, spin-polarised): 8.3 to 43 min each on 16 vCPUs.", "Together these used 16 vCPU-hours."]}}